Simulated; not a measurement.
{"formula": "SiC", "space_group": "P6_3mc", "property": "point defect", "of": {"defect": "interstitial Li"}, "method": {"name": "HSE06 supercell at one k-point, with the atoms relaxed from where r²SCAN left them after a search in PBEsol, and corrected for its size, with r²SCAN's changes of energy in a larger supercell of 184 atoms", "program": "VASP 6.6.1, with our DFT code for the band gap and the permittivities, and pydefect 0.10.1 for the correction", "known_error": "This sort of defect wasn't checked systematically, but donors' levels deeper than 0.1 eV were 0.3 eV from measured ones on average, and anion vacancies' 0.5 eV; those tests had no larger supercell and no relaxation in the hybrid."}, "notes": ["Charges from +1 to −1 were calculated, in a supercell of 96 atoms whose images lie 10.1 Å apart. There, at one mean-value k-point, away from Γ, VASP relaxed 13 defect structures with PBEsol, and then, with r²SCAN, the best at each charge that the defect held. A relaxation stops, often at its first step in the second functional, once it is predicted to gain under 4 meV more in the first or 8 meV in the second, and that gain is counted. One that runs out of steps may have up to 50 meV left. The size correction (after Kumagai and Oba) uses a static permittivity of 9.8 to 10.4 by axis.", "Only its likeliest places were calculated, so a lower one may have been missed. Only the nearest neighbours are listed, so longer bonds may be left out.", "The remaining notes are on the crystal's structure and ground state.", "A crystal with this formula and space group has been made, but this one began from another, predicted structure, and needn't have the same arrangement of atoms.", "The gap in r²SCAN is typically 20 to 30% too narrow, by our tests."], "caution": "Some of these results are doubtful; see the notes after them.", "structure": {"cell": {"a": 3.078, "c": 10.076}, "sites": [["Si", "2a", 0, 0, 0], ["Si", "2b", "1/3", "2/3", 0.2501], ["C", "2a", 0, 0, 0.1874], ["C", "2b", "1/3", "2/3", 0.4381]], "relaxed_in": "r²SCAN", "starting_structure": "a calculated one from the Alexandria database"}, "values": {"host_band_gap_eV": 3.14, "stable_charges": [1, 0], "transition_levels": [{"charges": "+1/0", "above_valence_band_eV": 3.09, "below_conduction_band_eV": 0.05, "kind": "shallow donor"}]}, "ground_state": {"method": "r²SCAN", "program": "our DFT code", "energy_above_hull_meV_per_atom": 0, "magnetic_order": "none"}, "notes_on_the_results": {"notes": ["VASP then relaxed the perfect cell and two of the defect's structures in HSE06, on the same lattice. The perfect cell's atoms hardly moved. The valence-band top is the perfect cell's highest level, moved by r²SCAN's step from its k-point to the true top, and the gap of 3.1 eV is HSE06's by our DFT code.", "With r²SCAN, VASP also relaxed the states that are stable or nearly so in a larger supercell, of 184 atoms whose images lie 13.0 Å apart, and corrected them likewise. That changed their energies by −0.02 eV at +1. HSE06 wasn't run in that cell, and its energies at those charges are given the same changes.", "As the Fermi level rises through the gap, the defect's charge goes from +1 to 0. (+1/0) is shallow: no deeper state of its electron was found, and a hydrogen-like model with a calculated band mass of 0.35 free-electron masses binds it by roughly 0.049 eV. No negative state was found to be stable in the gap.", "Counting from the valence-band top, the study from r²SCAN's energies, in the same gap, has (+1/0) shallow, about 0.049 eV from the conduction-band bottom by a hydrogen-like model.", "At a charge of +1, it has 4 C at 1.89 Å and 6 Si at 2.26 Å.", "In HSE06 some of the charge is in a band at a charge of 0, so that state is left out.", "The defect's own relaxation in HSE06 gained 0.00 eV at +1.", "These further numbers aren't settled. A state at a charge of 0 isn't counted, since some of the charge is in a band. If it is counted, then by HSE06's own states, at +1 and 0, (+1/0) lies 0.08 eV inside the conduction band. The energy of so spread an electron depends on the cell. At its one k-point, the perfect crystal's lowest empty level lies 0.43 eV above the conduction-band bottom, and the electron gains up to 0.13 eV by exchange with itself.", "A shallow level's depth isn't the hybrid's own, since the model takes its mass and permittivity from the study in r²SCAN. HSE06 often makes so wide a gap too narrow, by a few tenths of an eV or, in the widest, by over 2 eV, so levels may lie further from one edge or both than is given, and one just inside the true gap may be missed.", "The remaining notes are on the crystal's structure and ground state.", "Another structure of this formula is level with the crystal within the error of its estimate. The estimate rests on a stored DFT result in VASP's r²SCAN, shifted by a fit to the scale of our DFT code's r²SCAN. Only the shift depends on a structure that a learned potential relaxed."]}, "run_times": {"this_property": ["Our DFT code, r²SCAN single point (8 atoms, 192 k-points): 10 s on 4 vCPUs (Intel Xeon).", "Our DFT code, HSE06 single point with band energies (8 atoms, 192 k-points, bands at 2 k-points): 10 s on 16 vCPUs (Intel Xeon).", "Our DFT code, r²SCAN single point with band energies (8 atoms, 300 k-points, bands at 4 k-points): 7 s on 4 vCPUs (Intel Xeon).", "Our DFT code, r²SCAN DFPT Γ-point phonons, permittivity and Born charges with their ground state (8 atoms, 192 k-points, 192-point k-mesh for the density and further k-points of its own for the field's response): 13 s on 16 vCPUs (Intel Xeon).", "pydefect, finite-size charge corrections, 15 runs: 2 to 4 s each on 4 vCPUs (AMD EPYC), summing to 36 s.", "Its runs, timed or not, include those on the perfect crystal, and the semilocal search for the defect's structures."]}}